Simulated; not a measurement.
{"material": "amorphous SiO₂/largely crystalline HfO₂ with an oxide layer of 50% Al and 50% Mg", "family": "dipole layers between amorphous silica and largely crystalline hafnia", "design": {"dopant": "Al", "codopant": "Mg", "share": 50}, "added_cations_1e14_per_cm2": {"Al": 3.63, "Mg": 3.63}, "method": "Learned potentials made this structure. NEP89 quenched the two films, and PET-MAD relaxed them, and then, with every mass set to 25 u, melted the middle of the stack at 5000 K, held it at 3200 K for 4.5 ps, cooled it to 1400 K in 9 ps and then to 100 K, and relaxed it. r²SCAN at 500 eV (PAW, Γ point, dipole correction) then relaxed it for up to 12 steps, towards 0.12 eV/Å. Atoms tagged 0 stayed where the potentials put them, and those tagged 2 moved as one body. The undoped stacks' and crystalline oxides' values were calculated beforehand in the DFT code, with the same PAW files. A threshold shift is the vacuum step of a blank, which is the same stack with a layer of HfO₂, less this stack's.", "check_against_measurements": "This method missed its check: for six elements, differences between mean shifts were 0.32 V off, where 0.25 was allowed and predicting no change gives 0.44. That supports a large change's direction, and not its size. The other quantities are unchecked. Measured with Al alone, in other stacks: +40 mV for each 10¹⁴/cm² (Suarez-Segovia et al., IEEE Electron Device Letters), and +0.12 V for 0.56 nm of its oxide (Zheng et al., IEEE Transactions on Electron Devices, 2022).", "limits": "There is no silicon channel, gate metal or fixed charge, and the layer was put at the interface by hand. The potentials have no explicit long-range electrostatics. PET-MAD's energies favour large dipoles more than r²SCAN's do, so it probably exaggerates differences between layers. The slab's free faces can set its gap. The melt's height is fixed by an assumed volume for each oxide, which the added thickness mostly repeats.", "note": "This is one small glass. Its step scatters from glass to glass by 0.6 to 1.2 V, depending on the layer, so only the mean of many is a prediction. A state's shares are as the DFT code divides it among the atoms, and another division would give other shares.", "zero_of_the_shifts": "The blank only adds HfO₂ to HfO₂, which should shift nothing, yet its vacuum step lies 0.26 ± 0.05 V from that of the stack with no layer, for an unknown cause. So the zero of these shifts is unsure by about that much, and those from the blank were mostly more negative than the measured ones.", "threshold_shift_of_all_cells_V": {"mean": -0.264, "standard_error": 0.083, "cells": 128, "mean_from_the_stack_with_no_layer": 0.0}, "r2SCAN": {"vacuum_step_hafnia_less_silica_eV": -0.83, "slab_gap_eV": 4.362, "highest_filled_state_shares": {"O": 0.94, "Si": 0.0, "Hf": 0.05, "Al": 0.0, "Mg": 0.01}, "lowest_empty_state_shares": {"O": 0.4, "Si": 0.0, "Hf": 0.6, "Al": 0.0, "Mg": 0.0}, "threshold_shift_V": -0.593, "largest_force_left_eV_per_angstrom": 0.325, "dopants": {"Al": {"effective_coordination_number": 4.35, "oxygen_bond_angstrom": 1.817, "share_of_its_oxygens_on_Si": 0.33, "share_of_its_oxygens_on_Hf": 0.73}, "Mg": {"effective_coordination_number": 4.3, "oxygen_bond_angstrom": 2.014, "share_of_its_oxygens_on_Si": 0.71, "share_of_its_oxygens_on_Hf": 0.65}}, "Si_O_Si_bridges": 39, "oxygens_on_one_Si": 18, "O_O_bonds": 0}, "structure_from_the_learned_potentials": {"cell_angstrom": [10.5, 10.5, 28.0], "elements": "O O Si O O O O O O Si Si O Si Si Si O O O Si O O O Si O O O Si Si O O Si O O O Si O Si O O Si O O O O O Si O Si O Si Si O O Si Si Si O O O O O Si O O O O Si Si O O O O Hf Hf O Hf O O Hf O Hf O O Hf Hf O Hf O Hf O O O O O O Hf O O O O O Hf O Hf O O Hf Hf O O Hf O O O O O O O O O Hf O O O O Hf O O Hf Hf Hf O O Hf O Hf Hf O O O O O Hf O Al Mg O Al O O Al O O Mg Al Mg O O O Mg O O", "tags": "100001000111110101000100000111101001000111011101100111001001000100101010111212121111222121222211111122111121212122212122121122121111222222221122111111111111111111", "positions_angstrom": [[5.199, 4.098, 10.074], [2.27, 1.735, 8.32], [4.449, 5.534, 6.123], [8.019, 7.15, 5.13], [8.524, 3.012, 6.355], [10.131, 5.647, 10.338], [5.318, 6.712, 5.382], [0.569, 9.319, 8.57], [6.514, 10.289, 7.62], [3.006, 0.852, 9.478], [3.152, 8.853, 13.211], [5.828, 8.692, 9.707], [1.804, 2.818, 11.054], [0.129, 9.887, 13.059], [6.81, 8.898, 8.438], [0.778, 10.267, 17.046], [5.598, 1.404, 5.757], [8.388, 8.941, 9.105], [6.651, 0.181, 6.022], [6.735, 7.722, 7.328], [9.37, 0.597, 7.774], [3.263, 3.247, 11.608], [8.494, 4.187, 7.467], [1.124, 5.967, 8.246], [9.398, 8.479, 6.821], [2.342, 7.92, 7.099], [1.857, 1.486, 6.732], [0.278, 4.751, 9.16], [4.4, 1.457, 10.086], [5.132, 8.158, 16.87], [10.053, 2.407, 13.158], [7.057, 4.287, 8.168], [6.2, 7.435, 11.988], [2.818, 5.676, 6.029], [5.484, 4.293, 8.512], [5.045, 4.28, 14.588], [4.62, 2.615, 6.255], [8.17, 0.663, 5.586], [8.886, 5.684, 7.051], [5.564, 8.806, 11.357], [2.727, 8.796, 16.137], [8.792, 6.741, 12.246], [1.88, 10.378, 6.501], [3.888, 8.812, 11.756], [2.643, 5.839, 15.734], [1.636, 6.541, 14.662], [4.791, 5.529, 7.718], [4.457, 2.997, 15.297], [6.241, 10.091, 11.964], [1.972, 9.331, 7.734], [1.638, 6.504, 6.779], [1.399, 3.767, 9.794], [1.752, 9.791, 13.659], [7.39, 6.957, 13.016], [9.27, 1.555, 6.451], [6.573, 7.714, 5.708], [10.5, 8.906, 11.857], [0.367, 1.914, 6.174], [4.869, 4.063, 5.523], [3.108, 5.609, 19.039], [4.868, 2.918, 7.857], [9.285, 6.987, 6.169], [3.149, 9.836, 8.726], [7.09, 5.481, 13.574], [9.59, 3.572, 8.495], [6.321, 9.27, 5.236], [4.734, 2.819, 11.011], [9.541, 9.507, 8.077], [1.922, 1.211, 10.692], [3.066, 2.214, 5.935], [2.53, 7.392, 13.584], [0.346, 6.641, 5.777], [6.759, 1.613, 16.624], [8.359, 4.26, 18.785], [10.266, 0.349, 19.26], [3.144, 0.649, 21.333], [6.633, 0.38, 19.163], [8.393, 9.74, 20.854], [4.983, 9.625, 18.77], [6.642, 7.336, 22.867], [1.265, 3.784, 15.516], [8.777, 3.355, 12.868], [0.649, 4.95, 17.06], [6.764, 3.595, 13.761], [10.143, 5.896, 21.344], [3.139, 4.522, 22.818], [8.396, 3.232, 22.44], [8.339, 5.672, 17.273], [4.894, 8.483, 22.438], [5.058, 5.674, 17.311], [1.394, 7.012, 21.052], [4.892, 1.767, 21.047], [4.894, 7.015, 21.049], [3.141, 9.773, 22.801], [6.726, 8.373, 18.897], [8.412, 9.718, 18.7], [7.563, 2.959, 15.528], [1.287, 2.407, 17.263], [7.096, 10.45, 15.351], [9.951, 8.357, 18.918], [10.142, 7.335, 22.867], [3.143, 5.896, 21.344], [3.066, 0.305, 19.159], [3.348, 6.916, 17.425], [4.707, 0.248, 17.022], [10.134, 5.595, 19.239], [6.642, 5.899, 21.341], [1.281, 4.037, 18.774], [10.147, 2.082, 22.86], [0.532, 7.486, 15.48], [8.393, 8.486, 22.439], [10.069, 0.866, 12.705], [8.398, 4.491, 20.861], [1.397, 1.766, 21.042], [1.389, 9.738, 20.854], [6.772, 3.117, 18.394], [6.646, 9.778, 22.81], [1.437, 7.43, 17.924], [4.899, 9.739, 20.855], [10.148, 4.524, 22.818], [1.454, 9.291, 18.806], [3.143, 2.079, 22.867], [6.662, 5.629, 19.245], [3.425, 8.352, 18.918], [4.889, 4.488, 20.861], [4.893, 3.232, 22.442], [5.403, 1.766, 14.769], [6.644, 4.525, 22.812], [4.889, 4.18, 18.672], [6.705, 6.886, 17.575], [10.087, 6.852, 17.52], [3.146, 3.158, 18.93], [8.392, 7.015, 21.05], [10.145, 0.647, 21.334], [6.643, 2.085, 22.863], [1.394, 8.482, 22.438], [6.643, 0.65, 21.335], [3.146, 7.332, 22.87], [10.143, 9.776, 22.809], [8.395, 1.766, 21.047], [2.888, 2.753, 15.117], [4.76, 2.88, 16.923], [1.396, 3.231, 22.44], [1.394, 4.487, 20.859], [1.068, 9.255, 15.592], [9.842, 5.072, 12.339], [5.829, 2.655, 12.167], [8.286, 9.159, 15.251], [4.343, 9.498, 14.165], [8.624, 0.834, 17.356], [10.327, 1.382, 17.777], [0.678, 3.15, 12.182], [8.429, 8.335, 16.869], [3.188, 1.64, 17.672], [4.337, 9.421, 15.91], [5.941, 0.217, 13.702], [0.796, 5.283, 14.027], [9.965, 9.626, 14.596], [9.921, 2.978, 18.738], [9.666, 7.589, 10.794], [10.489, 2.554, 14.703], [7.528, 8.003, 14.231]]}, "structure_after_r2SCAN": {"cell_angstrom": [10.5, 10.5, 28.0], "elements": "O O Si O O O O O O Si Si O Si Si Si O O O Si O O O Si O O O Si Si O O Si O O O Si O Si O O Si O O O O O Si O Si O Si Si O O Si Si Si O O O O O Si O O O O Si Si O O O O Hf Hf O Hf O O Hf O Hf O O Hf Hf O Hf O Hf O O O O O O Hf O O O O O Hf O Hf O O Hf Hf O O Hf O O O O O O O O O Hf O O O O Hf O O Hf Hf Hf O O Hf O Hf Hf O O O O O Hf O Al Mg O Al O O Al O O Mg Al Mg O O O Mg O O", "tags": "100001000111110101000100000111101001000111011101100111001001000100101010111212121111222121222211111122111121212122212122121122121111222222221122111111111111111111", "positions_angstrom": [[5.232, 4.072, 10.078], [2.27, 1.735, 8.32], [4.449, 5.534, 6.123], [8.019, 7.15, 5.13], [8.524, 3.012, 6.355], [9.98, 5.655, 10.255], [5.318, 6.712, 5.382], [0.569, 9.319, 8.57], [6.514, 10.289, 7.62], [2.989, 0.821, 9.457], [2.837, 8.976, 12.8], [5.74, 8.581, 9.58], [1.801, 2.791, 11.019], [-0.158, 9.929, 12.634], [6.81, 8.898, 8.438], [0.507, 10.339, 16.53], [5.598, 1.404, 5.757], [8.377, 8.933, 9.089], [6.651, 0.181, 6.022], [6.735, 7.722, 7.328], [9.37, 0.597, 7.774], [3.284, 3.198, 11.526], [8.494, 4.187, 7.467], [1.124, 5.967, 8.246], [9.398, 8.479, 6.821], [2.342, 7.92, 7.099], [1.857, 1.486, 6.732], [0.249, 4.754, 9.162], [4.406, 1.404, 9.995], [4.87, 8.272, 16.368], [9.865, 2.384, 12.828], [7.057, 4.287, 8.168], [5.668, 7.299, 11.907], [2.818, 5.676, 6.029], [5.484, 4.293, 8.512], [4.956, 4.414, 14.133], [4.62, 2.615, 6.255], [8.17, 0.663, 5.586], [8.886, 5.684, 7.051], [5.308, 8.727, 11.177], [2.474, 8.863, 15.658], [8.345, 7.08, 11.794], [1.88, 10.378, 6.501], [3.62, 8.926, 11.365], [2.372, 5.921, 15.179], [1.316, 6.612, 14.159], [4.791, 5.529, 7.718], [4.217, 3.189, 14.836], [6.146, 9.913, 11.77], [1.972, 9.331, 7.734], [1.638, 6.504, 6.779], [1.378, 3.785, 9.8], [1.442, 9.904, 13.301], [7.041, 6.98, 12.737], [9.27, 1.555, 6.451], [6.573, 7.714, 5.708], [10.408, 8.943, 11.436], [0.367, 1.914, 6.174], [4.869, 4.063, 5.523], [2.808, 5.638, 18.461], [4.868, 2.918, 7.857], [9.285, 6.987, 6.169], [3.149, 9.836, 8.726], [7.237, 5.405, 13.151], [9.59, 3.572, 8.495], [6.321, 9.27, 5.236], [4.726, 2.746, 10.908], [9.541, 9.507, 8.077], [1.922, 1.174, 10.666], [3.066, 2.214, 5.935], [2.205, 7.503, 13.098], [0.346, 6.641, 5.777], [6.462, 1.59, 16.304], [8.068, 4.298, 18.234], [10.009, 0.406, 18.723], [2.866, 0.683, 20.795], [6.359, 0.445, 18.547], [8.116, 9.774, 20.316], [4.713, 9.641, 18.25], [6.365, 7.369, 22.329], [0.974, 3.822, 14.999], [8.623, 3.334, 12.466], [0.404, 5.007, 16.527], [6.699, 3.556, 13.531], [9.866, 5.93, 20.806], [2.862, 4.556, 22.28], [8.119, 3.266, 21.902], [8.069, 5.733, 16.741], [4.617, 8.517, 21.9], [4.785, 5.777, 16.793], [1.117, 7.046, 20.514], [4.615, 1.801, 20.509], [4.616, 7.048, 20.511], [2.864, 9.806, 22.263], [6.457, 8.41, 18.396], [8.177, 9.737, 18.179], [7.382, 3.0, 15.291], [1.079, 2.47, 16.749], [6.766, 10.494, 14.902], [9.712, 8.392, 18.444], [9.864, 7.368, 22.329], [2.866, 5.929, 20.806], [2.791, 0.332, 18.642], [3.079, 6.996, 16.862], [4.434, 0.358, 16.55], [9.853, 5.621, 18.705], [6.365, 5.933, 20.803], [1.028, 4.083, 18.255], [9.87, 2.116, 22.323], [0.254, 7.567, 14.996], [8.116, 8.52, 21.901], [9.76, 0.885, 12.251], [8.121, 4.525, 20.323], [1.12, 1.8, 20.504], [1.112, 9.772, 20.316], [6.447, 3.16, 17.936], [6.368, 9.812, 22.272], [1.173, 7.482, 17.405], [4.622, 9.773, 20.317], [9.871, 4.558, 22.28], [1.19, 9.338, 18.286], [2.866, 2.113, 22.329], [6.392, 5.682, 18.705], [3.16, 8.373, 18.409], [4.612, 4.522, 20.324], [4.616, 3.265, 21.904], [5.184, 1.919, 14.455], [6.367, 4.559, 22.274], [4.57, 4.276, 18.172], [6.44, 6.955, 17.038], [9.826, 6.898, 17.029], [2.865, 3.187, 18.534], [8.115, 7.049, 20.512], [9.868, 0.681, 20.796], [6.366, 2.119, 22.325], [1.116, 8.516, 21.901], [6.366, 0.683, 20.798], [2.869, 7.366, 22.332], [9.866, 9.81, 22.271], [8.118, 1.8, 20.51], [2.668, 2.991, 14.493], [4.349, 3.059, 16.469], [1.119, 3.265, 21.902], [1.116, 4.521, 20.321], [0.8, 9.32, 15.107], [9.207, 5.285, 12.186], [5.824, 2.384, 12.02], [7.954, 9.205, 14.812], [4.014, 9.699, 13.702], [8.371, 0.842, 16.843], [10.073, 1.428, 17.22], [0.709, 3.026, 12.166], [8.192, 8.421, 16.428], [2.926, 1.715, 17.233], [4.076, 9.539, 15.424], [5.672, 0.47, 13.223], [0.401, 5.382, 13.572], [9.614, 9.633, 14.115], [9.631, 3.022, 18.139], [9.53, 7.61, 10.463], [10.155, 2.477, 14.414], [7.133, 7.861, 14.079]]}, "run_times": ["melt and quench of 2 cells with the learned potential PET-MAD, 64 runs (162 atoms): 2,383 to 5,736 s each on 4 vCPUs (AMD EPYC, Intel Xeon).", "r²SCAN relaxation, 128 runs (162 atoms): 90 to 1,083 s each on 16 vCPUs (AMD EPYC, Intel Xeon).", "HSE06 single point, 4 runs (162 atoms): 473 to 665 s each on 16 vCPUs (AMD EPYC, Intel Xeon)."]}